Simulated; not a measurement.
{"series": "On LiF(100), a reagent hands one H to one Li atom, and leaves with one of the surface's halogen atoms", "what_changes": "the reagent", "about": "These values are gathered from the members' own records, and the series may have further members that aren't given here. A pair of members is compared in the methods that have both. The methods disagree on it if two put it in opposite orders, each by more than any stated margin, and it's otherwise too close to tell if one is within that margin. Signs are counted likewise. A percentage is null where the mean size is within the margin. Agreement between methods doesn't show that they're right.", "quantities": [{"quantity": "the adsorption energy, in eV", "methods_and_checks": ["A model of a step in thermal atomic layer etching. Materials and reagents are varied systematically, so this pair needn't be a known or workable etch. A star marks what is bound to the surface. Each gas is the one written molecule, though some would condense or form dimers, as those of Al and Ga do strongly. Plane-wave PAW DFT on slabs in the DFT code, with no zero-point terms. A learned potential proposed the structures, r²SCAN+rVV10 converged them, and any other method is a single point on those. This sort missed our check against the temperatures at which chlorosilanes begin to exchange Cl for F on fluoride powders, which tests only an order. Over 14 cases, the path's highest point over the free reagent in r²SCAN+rVV10 put 16 of 22 like pairs (73%) in the measured order, where the mark was 75% and chance gives 50%. No other reagent or sort of surface was tested. Si(CH₃)₄, which doesn't react, lay above SiCl₄ on 5 of the 5 fluorides that have both values, where the mark was 5 of 6. No single step's measured barrier was found. RPBE has no dispersion term, so can put a state that dispersion binds, as it does a large adsorbed molecule, far too high. The methods' agreement is therefore also counted without it. A search with twice the effort and another seed led DFT to a highest saddle or a product over 0.1 eV lower in 8 of 28 repeated cases (by up to 1.19 eV), and to another sort of outcome in 3. On bare oxides alone, it found a lower one in 4 of 7. "], "members": [{"member": "AlH(CH₃)₂", "note": "F* + AlH(CH₃)₂ → H* + AlF(CH₃)₂. The gas is bound as an adduct, by its Al to the surface's F. Once the gas had left, the ligand moved to another atom. Its own record lists a doubt.", "r²SCAN+rVV10": -1.36, "HSE06-D3(BJ)": -1.52, "rev-vdW-DF2": -1.1, "RPBE": -0.44, "ωB97M-V": -1.28}, {"member": "SiHCl(CH₃)₂", "note": "F* + SiHCl(CH₃)₂ → H* + SiFCl(CH₃)₂. Its own record lists a doubt.", "r²SCAN+rVV10": -0.35, "HSE06-D3(BJ)": -0.56, "rev-vdW-DF2": -0.26, "RPBE": 0.24, "ωB97M-V": -0.34}, {"member": "SiH₄", "note": "F* + SiH₄ → H* + SiH₃F. Its own record lists a doubt.", "r²SCAN+rVV10": -0.23, "HSE06-D3(BJ)": -0.35, "rev-vdW-DF2": -0.17, "RPBE": 0.13, "ωB97M-V": -0.23}], "agreement": {"margin": 0.03, "all methods but RPBE": {"on_each_member's_sign": {"agree": 3, "disagree": 0}, "on_each_pair's_order": {"agree": 3, "disagree": 0}}, "all methods": {"on_each_member's_sign": {"agree": 1, "disagree": 2}, "on_each_pair's_order": {"agree": 2, "disagree": 1}}, "HSE06-D3(BJ) against r²SCAN+rVV10": {"on_each_member's_sign": {"agree": 3, "disagree": 0}, "on_each_pair's_order": {"agree": 3, "disagree": 0}, "mean_difference": -0.163, "mean_absolute_difference_as_percent_of_the_mean_size": 25.3, "mean_absolute_difference_in_changes_between_members_as_percent_of_their_mean_size": 8.0}, "rev-vdW-DF2 against r²SCAN+rVV10": {"on_each_member's_sign": {"agree": 3, "disagree": 0}, "on_each_pair's_order": {"agree": 3, "disagree": 0}, "mean_difference": 0.137, "mean_absolute_difference_as_percent_of_the_mean_size": 21.1, "mean_absolute_difference_in_changes_between_members_as_percent_of_their_mean_size": 17.7}, "ωB97M-V against r²SCAN+rVV10": {"on_each_member's_sign": {"agree": 3, "disagree": 0}, "on_each_pair's_order": {"agree": 3, "disagree": 0}, "mean_difference": 0.03, "mean_absolute_difference_as_percent_of_the_mean_size": 4.6, "mean_absolute_difference_in_changes_between_members_as_percent_of_their_mean_size": 7.1}, "RPBE against r²SCAN+rVV10": {"on_each_member's_sign": {"agree": 1, "disagree": 2}, "on_each_pair's_order": {"agree": 2, "disagree": 1}, "mean_difference": 0.623, "mean_absolute_difference_as_percent_of_the_mean_size": 96.4, "mean_absolute_difference_in_changes_between_members_as_percent_of_their_mean_size": 49.6}}}, {"quantity": "the reaction energy, in eV", "methods_and_checks": ["A model of a step in thermal atomic layer etching. Materials and reagents are varied systematically, so this pair needn't be a known or workable etch. A star marks what is bound to the surface. Each gas is the one written molecule, though some would condense or form dimers, as those of Al and Ga do strongly. Plane-wave PAW DFT on slabs in the DFT code, with no zero-point terms. A learned potential proposed the structures, r²SCAN+rVV10 converged them, and any other method is a single point on those. This sort missed our check against the temperatures at which chlorosilanes begin to exchange Cl for F on fluoride powders, which tests only an order. Over 14 cases, the path's highest point over the free reagent in r²SCAN+rVV10 put 16 of 22 like pairs (73%) in the measured order, where the mark was 75% and chance gives 50%. No other reagent or sort of surface was tested. Si(CH₃)₄, which doesn't react, lay above SiCl₄ on 5 of the 5 fluorides that have both values, where the mark was 5 of 6. No single step's measured barrier was found. RPBE has no dispersion term, so can put a state that dispersion binds, as it does a large adsorbed molecule, far too high. The methods' agreement is therefore also counted without it. A search with twice the effort and another seed led DFT to a highest saddle or a product over 0.1 eV lower in 8 of 28 repeated cases (by up to 1.19 eV), and to another sort of outcome in 3. On bare oxides alone, it found a lower one in 4 of 7. "], "members": [{"member": "AlH(CH₃)₂", "note": "F* + AlH(CH₃)₂ → H* + AlF(CH₃)₂. Once the gas had left, the ligand moved to another atom. Its own record lists a doubt.", "r²SCAN+rVV10": 0.71, "HSE06-D3(BJ)": 0.66, "rev-vdW-DF2": 0.67, "RPBE": 0.59, "ωB97M-V": 0.66}, {"member": "SiHCl(CH₃)₂", "note": "F* + SiHCl(CH₃)₂ → H* + SiFCl(CH₃)₂. The surface after is in the lowest form that was found with the ligand on that atom, and not the path's own. Its own record lists a doubt.", "r²SCAN+rVV10": 1.2, "rev-vdW-DF2": 1.19, "RPBE": 1.15, "HSE06-D3(BJ)": 1.16, "ωB97M-V": 1.14}, {"member": "SiH₄", "note": "F* + SiH₄ → H* + SiH₃F. The surface after is in the lowest form that was found with the ligand on that atom, and not the path's own. Its own record lists a doubt.", "r²SCAN+rVV10": 1.51, "rev-vdW-DF2": 1.46, "RPBE": 1.4, "HSE06-D3(BJ)": 1.44, "ωB97M-V": 1.42}], "agreement": {"margin": 0.03, "all methods but RPBE": {"on_each_member's_sign": {"agree": 3, "disagree": 0}, "on_each_pair's_order": {"agree": 3, "disagree": 0}}, "all methods": {"on_each_member's_sign": {"agree": 3, "disagree": 0}, "on_each_pair's_order": {"agree": 3, "disagree": 0}}, "HSE06-D3(BJ) against r²SCAN+rVV10": {"on_each_member's_sign": {"agree": 3, "disagree": 0}, "on_each_pair's_order": {"agree": 3, "disagree": 0}, "mean_difference": -0.0533, "mean_absolute_difference_as_percent_of_the_mean_size": 4.7, "mean_absolute_difference_in_changes_between_members_as_percent_of_their_mean_size": 3.8}, "rev-vdW-DF2 against r²SCAN+rVV10": {"on_each_member's_sign": {"agree": 3, "disagree": 0}, "on_each_pair's_order": {"agree": 3, "disagree": 0}, "mean_difference": -0.0333, "mean_absolute_difference_as_percent_of_the_mean_size": 2.9, "mean_absolute_difference_in_changes_between_members_as_percent_of_their_mean_size": 5.0}, "ωB97M-V against r²SCAN+rVV10": {"on_each_member's_sign": {"agree": 3, "disagree": 0}, "on_each_pair's_order": {"agree": 3, "disagree": 0}, "mean_difference": -0.0667, "mean_absolute_difference_as_percent_of_the_mean_size": 5.8, "mean_absolute_difference_in_changes_between_members_as_percent_of_their_mean_size": 5.0}, "RPBE against r²SCAN+rVV10": {"on_each_member's_sign": {"agree": 3, "disagree": 0}, "on_each_pair's_order": {"agree": 3, "disagree": 0}, "mean_difference": -0.0933, "mean_absolute_difference_as_percent_of_the_mean_size": 8.2, "mean_absolute_difference_in_changes_between_members_as_percent_of_their_mean_size": 8.7}}}]}